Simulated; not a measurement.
{"property": "core-level binding energies and their shifts (XPS)", "surface": "bare RuAl(110)", "species": "Sn(NMe2)4 (tetrakis(dimethylamido)tin), adsorbed whole. 2 of its N are each bonded to 1 Ru of the surface; its Sn is bonded to 2 Al and 2 Ru of the surface; 2 of its H are each bonded to 1 Ru of the surface; 2 of its C are each bonded to 1 Ru of the surface.", "structure_from": "r²SCAN+rVV10 in our DFT code relaxed it, after a search with a learned potential. It's the lowest structure found in which the adsorbate stays whole, but the search also met a lower product of a reaction. In that functional it lies at -3.42 eV from the clean slab and the free adsorbate.", "series": ["Core levels after adsorption of the compounds M(NMe2)4 on bare RuAl(110), changing the central atom M", "Core levels after adsorption of Sn(NMe2)4 on bare silicides and aluminides, changing the compound"], "slab": "The slab was cut from the bulk crystal, with 4 atomic layers. The lowest 2 are held at the bulk's places. Here its cell has 32 Ru, 32 Al, Sn, 8 C, 4 N and 24 H in all, on 1.00 nm², which makes 1.00 of the added species per nm².", "definition": "A binding energy is the energy that takes one electron out of that atom's core shell, with the other electrons relaxed and the nuclei held, as in the main line of an X-ray photoelectron spectrum (XPS). It counts from the Fermi level. For a shift from a gas, the clean face's work function is added. A shift is this line less the other, so that a positive one is a higher binding energy. Its initial-state part is the change in the depth of the shell's Kohn–Sham level without a hole, and its final-state part is the rest, which is negative where the hole is better screened. Satellites, multiplets and vibrations are left out.", "method": "Plane-wave PAW DFT in VASP 6.6.1, in r²SCAN, RPBE and PBEsol, all on that one structure, with a cutoff of 450 eV, real-space projectors, Gaussian smearing of 0.15 eV, a Γ-centred 3×3 mesh, and the Coulomb kernel cut off across the vacuum. The PAW files are Ru, Al_GW, Sn_d, C, N_GW and H. Each energy is the difference of two self-consistent total energies, with and without the hole (ΔSCF). The hole is spherical and has no spin, and the rest of the core is frozen. The runs have no spin. The electron goes to the Fermi level. Our own classical correction, for a charge and its mirror image with the calculated dipole, takes out the repulsion of the hole's periodic images. Charges are Bader's, from critic2, and count the hole's own. They're only a rough guide to a shift, since a hole makes its atom's basin swell, and the border between two atoms of one element moves easily. So a species' gain of Bader electrons overstates what the hole draws from the slab, most of all where its atom is bonded to the surface. A bond here is a distance within about 0.4 Å of the sum of two covalent radii.", "scale": "The calculation gives only differences, so each functional is made to match one measured line of each element, which no shift depends on: Sn 3d5/2 at 484.9 eV from the Fermi level in white tin (as given by the X-Ray Data Booklet); N 1s at 405.52 eV in NH3 gas (as given by Jana and Herbert, 2023); C 1s at 290.84 eV in CH4 gas (as given by Wang and Chong, 2025); Ru 3d5/2 at 280 eV from the Fermi level in ruthenium (as given by the X-Ray Data Booklet); Al 2p3/2 at 72.7 eV from the Fermi level in aluminium (as given by Preobrajenski et al., 2021).", "known_errors": "Our lab check was on faces of metals, clean and with atoms or small molecules. r²SCAN missed 19 measured shifts of the substrate's own top atoms by 0.07 eV on average, or 20% of their mean size (RPBE by 0.06 eV and PBEsol by 0.06 eV), and by 0.1 at most, and had the right sign in 15 of the 15 of 0.2 eV or more. It missed 34 binding energies by 0.20 eV on average, or 0.05% (RPBE by 0.26 eV and PBEsol by 0.27 eV), and by 0.7 at most. In a change of those from one species or surface to another it missed by 0.29 eV, or 23% of the changes' mean size. That met our own marks. It had no case like this one, with such a species on this sort of substrate, so these values' errors may be larger. The scale of Sn, Ru and Al is set in a metallic crystal, and carries over to other materials less well. On such scales r²SCAN's binding energies of gases were off from measurements by -0.1 to +0.1 eV for Sn, -1.2 to -0.3 eV for Ti, -1.1 to -0.3 eV for Cr, +0.3 to +0.4 eV for Fe and +0.2 to +0.9 eV for Co (at most 0.3%), and no other element was tested. A distance between such a line and another element's has that error too, and shifts between like compounds should be surer. On the molecules by which we chose the PAW files, r²SCAN's shifts differed on average from those of all-electron PySCF, whose whole core relaxes, by 0.03 eV for Sn (1%; 5 molecules; 0.17 eV in the final-state part alone), 0.04 eV for N (1%; 8 molecules; 0.02 eV in the final-state part alone), 0.05 eV for C (1%; 10 molecules; 0.03 eV in the final-state part alone), 0.34 eV for Ru (5%; 3 molecules; 0.07 eV in the final-state part alone) and 0.15 eV for Al (6%; 6 molecules; 0.09 eV in the final-state part alone). In tests on Al, Cu or Ru, a line moved by 0.02 eV on average and 0.07 at most with the holes twice as far apart, at the same coverage (6 holes, in PBEsol); by 0.01 eV on average and 0.02 at most with a finer k-mesh (6 holes, in PBEsol); by 0.04 eV on average and 0.14 at most with a cutoff of 600 eV and exact projectors (6 holes, in r²SCAN). At the top of a tall species the holes' distance moved one by 0.11 eV. No thicker slab of a metal was tested. No shift of a surface species from a free molecule was checked against measurements, and such a one also has the error of the face's vacuum level. The lines are for this coverage, and include the field of the species in the other cells. In three PBEsol tests outside metals, a quarter of the coverage moved a line by 0.14 to 0.37 eV, or 14 to 27% of the species' change to the vacuum level. A line also depends on its structure: bonds 0.02 Å shorter moved one molecule's Hf 4f by 0.22 eV.", "doubts_on_the_structure": ["It counts as whole, but has 2 Sn–N bonds stretched by over 18%, and so has gone part of the way to a reaction."], "substrate": {"about": "Its own lines are of a hole in a supercell of 128 atoms of the bulk crystal, at the slab's calculated lattice. The scales' crystals have lattices of their own, so even a pure metal's line can differ a little from the one that sets its scale.", "binding_energy_eV": {"Ru 3d5/2": {"r²SCAN": 278.67, "RPBE": 278.71, "PBEsol": 278.68}, "Al 2p3/2": {"r²SCAN": 71.62, "RPBE": 71.71, "PBEsol": 71.67}}, "clean_face's_work_function_eV": {"r²SCAN": 4.75, "RPBE": 4.58, "PBEsol": 4.8}, "work_function_with_the_species_in_r²SCAN_eV": 3.71}, "lines": [{"line": "Sn 3d5/2", "atom": "Sn1", "which_is": "Sn in Sn(NMe2)4, bonded to 4 N, and to 2 Al and 2 Ru of the surface", "atoms_like_it_with_itself": 1, "bond_lengths_ang": {"N": [2.06, 2.06, 2.42, 2.43], "surface Al": [2.89, 2.89], "surface Ru": [2.92, 2.93]}, "height_over_the_clean_face's_outermost_heavy_atom_ang": 2.3, "binding_energy_eV": {"r²SCAN": 485.62, "RPBE": 485.54, "PBEsol": 485.5}, "shifts": [{"from": "free Sn(NMe2)4's Sn bonded to 4 N", "eV": {"r²SCAN": -1.11, "RPBE": -1.2, "PBEsol": -1.03}, "initial-state_part_in_r²SCAN_eV": 1.23, "final-state_part_in_r²SCAN_eV": -2.34}], "in_r²SCAN": {"bader_charge_without_and_with_the_hole_e": [1.38, 1.4], "species'_gain_of_bader_electrons_with_the_hole": 0.94, "correction_for_the_hole's_images_already_included_eV": -0.01}}, {"line": "N 1s", "atom": "N2", "which_is": "N in Sn(NMe2)4, bonded to 2 C and Sn, and to Ru of the surface", "atoms_like_it_with_itself": 2, "bond_lengths_ang": {"C": [1.44, 1.46], "Sn": [2.43], "surface Ru": [2.14]}, "height_over_the_clean_face's_outermost_heavy_atom_ang": 2.3, "binding_energy_eV": {"r²SCAN": 397.77, "RPBE": 397.84, "PBEsol": 398.02}, "shifts": [{"from": "free Sn(NMe2)4's N bonded to 2 C and Sn", "eV": {"r²SCAN": -0.86, "RPBE": -0.9, "PBEsol": -0.73}, "initial-state_part_in_r²SCAN_eV": 1.75, "final-state_part_in_r²SCAN_eV": -2.61}], "in_r²SCAN": {"bader_charge_without_and_with_the_hole_e": [-1.17, -1.18], "species'_gain_of_bader_electrons_with_the_hole": 0.73, "correction_for_the_hole's_images_already_included_eV": -0.01}}, {"line": "C 1s", "atom": "C3", "which_is": "C in Sn(NMe2)4, bonded to 3 H and N, and to Ru of the surface", "atoms_like_it_with_itself": 2, "bond_lengths_ang": {"H": [1.1, 1.1, 1.16], "N": [1.44], "surface Ru": [2.51]}, "height_over_the_clean_face's_outermost_heavy_atom_ang": 2.4, "binding_energy_eV": {"r²SCAN": 285.22, "RPBE": 285.21, "PBEsol": 285.24}, "shifts": [{"from": "free Sn(NMe2)4's C bonded to 3 H and N", "eV": {"r²SCAN": -1.01, "RPBE": -1.1, "PBEsol": -0.91}, "initial-state_part_in_r²SCAN_eV": 1.75, "final-state_part_in_r²SCAN_eV": -2.76}], "in_r²SCAN": {"bader_charge_without_and_with_the_hole_e": [0.29, -0.78], "species'_gain_of_bader_electrons_with_the_hole": 0.67, "correction_for_the_hole's_images_already_included_eV": -0.01}}, {"line": "N 1s", "atom": "N4", "which_is": "N in Sn(NMe2)4, bonded to 2 C and Sn", "atoms_like_it_with_itself": 2, "bond_lengths_ang": {"C": [1.44, 1.45], "Sn": [2.06]}, "height_over_the_clean_face's_outermost_heavy_atom_ang": 3.6, "binding_energy_eV": {"r²SCAN": 397.72, "RPBE": 397.74, "PBEsol": 397.92}, "shifts": [{"from": "free Sn(NMe2)4's N bonded to 2 C and Sn", "eV": {"r²SCAN": -0.91, "RPBE": -1.0, "PBEsol": -0.83}, "initial-state_part_in_r²SCAN_eV": 0.93, "final-state_part_in_r²SCAN_eV": -1.84}], "in_r²SCAN": {"bader_charge_without_and_with_the_hole_e": [-1.29, -1.19], "species'_gain_of_bader_electrons_with_the_hole": 0.71, "correction_for_the_hole's_images_already_included_eV": -0.07}}, {"line": "C 1s", "atom": "C5", "which_is": "C in Sn(NMe2)4, bonded to 3 H and N", "atoms_like_it_with_itself": 6, "bond_lengths_ang": {"H": [1.1, 1.1, 1.11], "N": [1.44]}, "height_over_the_clean_face's_outermost_heavy_atom_ang": 3.3, "binding_energy_eV": {"r²SCAN": 285.08, "RPBE": 285.07, "PBEsol": 285.06}, "shifts": [{"from": "free Sn(NMe2)4's C bonded to 3 H and N", "eV": {"r²SCAN": -1.14, "RPBE": -1.23, "PBEsol": -1.09}, "initial-state_part_in_r²SCAN_eV": 1.04, "final-state_part_in_r²SCAN_eV": -2.18}], "in_r²SCAN": {"bader_charge_without_and_with_the_hole_e": [0.34, -0.76], "species'_gain_of_bader_electrons_with_the_hole": 0.57, "range_of_the_like_atoms'_initial-state_shifts_from_this_one_eV": [-0.06, 0.01], "correction_for_the_hole's_images_already_included_eV": -0.05}}, {"line": "Ru 3d5/2", "atom": "Ru6", "which_is": "surface Ru bonded to 6 Al and 4 Ru, and to N and Sn of the species", "atoms_like_it_with_itself": 2, "bond_lengths_ang": {"Al": [2.6, 2.6, 2.62, 2.63, 2.67, 2.81], "Ru": [2.89, 3.1, 3.12, 3.17], "species N": [2.14], "species Sn": [2.93]}, "height_over_the_clean_face's_outermost_heavy_atom_ang": 0.2, "binding_energy_eV": {"r²SCAN": 279.12, "RPBE": 279.12, "PBEsol": 279.11}, "shifts": [{"from": "the substrate's own line", "eV": {"r²SCAN": 0.45, "RPBE": 0.41, "PBEsol": 0.43}, "initial-state_part_in_r²SCAN_eV": 0.54, "final-state_part_in_r²SCAN_eV": -0.09}], "in_r²SCAN": {"bader_charge_without_and_with_the_hole_e": [-1.27, -1.19], "correction_for_the_hole's_images_already_included_eV": 0.0}}, {"line": "Al 2p3/2", "atom": "Al7", "which_is": "surface Al bonded to 6 Ru and 3 Al, and to Sn of the species", "atoms_like_it_with_itself": 2, "bond_lengths_ang": {"Ru": [2.46, 2.49, 2.54, 2.6, 2.62, 2.62], "Al": [2.81, 2.89, 2.93], "species Sn": [2.89]}, "height_over_the_clean_face's_outermost_heavy_atom_ang": -0.1, "binding_energy_eV": {"r²SCAN": 71.72, "RPBE": 71.83, "PBEsol": 71.82}, "shifts": [{"from": "the substrate's own line", "eV": {"r²SCAN": 0.1, "RPBE": 0.12, "PBEsol": 0.15}, "initial-state_part_in_r²SCAN_eV": 0.29, "final-state_part_in_r²SCAN_eV": -0.19}], "in_r²SCAN": {"bader_charge_without_and_with_the_hole_e": [1.78, 0.29], "correction_for_the_hole's_images_already_included_eV": 0.0}}, {"line": "Ru 3d5/2", "atom": "Ru8", "which_is": "surface Ru bonded to H, 6 Al and 4 Ru, and to C of the species", "atoms_like_it_with_itself": 2, "bond_lengths_ang": {"H": [1.92], "Al": [2.55, 2.58, 2.58, 2.61, 2.62, 2.63], "Ru": [2.89, 3.0, 3.02, 3.02], "species C": [2.51]}, "height_over_the_clean_face's_outermost_heavy_atom_ang": 0.1, "binding_energy_eV": {"r²SCAN": 278.71, "RPBE": 278.75, "PBEsol": 278.74}, "shifts": [{"from": "the substrate's own line", "eV": {"r²SCAN": 0.05, "RPBE": 0.04, "PBEsol": 0.06}, "initial-state_part_in_r²SCAN_eV": 0.11, "final-state_part_in_r²SCAN_eV": -0.06}], "in_r²SCAN": {"bader_charge_without_and_with_the_hole_e": [-1.61, -1.47], "correction_for_the_hole's_images_already_included_eV": 0.0}}], "agreement_of_the_functionals": {"shifts_whose_sign_they_agree_on": 7, "shifts_whose_sign_they_disagree_on": 0, "other_shifts_within_0.1_eV_of_zero_in_one_or_more": 1, "their_mean_span": "0.12 eV, or 17% of the shifts' mean size"}, "clean_face's_top_atoms'_binding_energies_in_r²SCAN_eV": ["Ru bonded to 6 Al and 4 Ru, 0.0 Å deep: 278.53", "Al bonded to 6 Ru and 4 Al, 0.0 Å deep: 71.71", "Al bonded to 8 Ru and 6 Al, 2.1 Å deep: 71.68", "Ru bonded to 8 Al and 6 Ru, 2.1 Å deep: 278.81"], "structure": {"about": "In Å, with z along the outward normal. The atoms with lines are numbered, and the rest of the species and the slab's nearest atoms follow.", "cell_ang": [[11.907, 0.0, 0.0], [-5.954, 8.42, 0.0], [0.0, 0.0, 23.0]], "atoms": ["Sn1 0.00 0.00 0.00", "N2 0.77 -2.30 -0.05", "C3 2.20 -2.29 0.12", "N4 -1.47 -0.55 1.33", "C5 2.65 1.30 0.97", "Ru6 0.10 -2.08 -2.07", "Al7 1.54 0.05 -2.45", "Ru8 -2.99 2.11 -2.26", "C -2.21 2.28 0.12", "N -0.78 2.29 -0.05", "C -0.15 3.31 0.79", "H -2.77 3.02 -0.58", "H -2.52 2.67 1.10", "H -2.63 1.28 0.02", "H 0.93 3.28 0.68", "H -0.40 3.15 1.85", "H -0.49 4.32 0.50", "C 0.14 -3.31 0.79", "H -0.94 -3.28 0.68", "H 0.38 -3.15 1.85", "H 0.47 -4.32 0.51", "H 2.76 -3.04 -0.58", "H 2.63 -1.29 0.03", "H 2.51 -2.68 1.10", "C -1.68 0.23 2.53", "C -2.65 -1.30 0.97", "H -1.78 -0.43 3.40", "H -0.83 0.89 2.71", "H -2.59 0.84 2.48", "H -3.55 -0.67 0.87", "H -2.87 -2.08 1.71", "H -2.51 -1.81 0.00", "N 1.47 0.55 1.33", "C 1.68 -0.24 2.52", "H 2.50 1.82 0.00", "H 3.55 0.67 0.87", "H 2.87 2.07 1.71", "H 0.84 -0.91 2.70", "H 1.78 0.41 3.40", "H 2.60 -0.85 2.48", "Ru 2.99 -2.12 -2.25", "Ru -0.11 2.06 -2.07", "Ru 2.99 2.13 -2.29", "Ru -2.99 -2.15 -2.30", "Ru 2.99 -0.03 -4.43", "Ru 0.00 -0.01 -4.40", "Al -4.49 4.16 -2.42", "Al -1.47 4.24 -2.42", "Al -1.48 2.09 -4.36", "Al -4.46 0.00 -2.34", "Al -4.48 2.10 -4.39", "Al -1.54 -0.07 -2.45", "Al -1.46 -4.19 -2.31", "Al 1.48 -2.11 -4.36", "Al 1.49 2.09 -4.39", "Al -1.49 -2.11 -4.39", "Al 4.46 -0.01 -2.34", "Ru -5.98 2.08 -2.31", "Ru -2.98 4.20 -4.42", "Ru -3.00 0.01 -4.43", "Al 1.45 4.17 -2.31", "Ru -0.02 -4.20 -4.42", "Ru -5.93 -2.10 -2.31"]}, "run_times": ["the ground state of a slab in VASP, in PBEsol and then RPBE and then r²SCAN (101 atoms): 1,199 s on 16 vCPUs (Intel Xeon).", "a core hole of a slab in VASP, in PBEsol and then RPBE and then r²SCAN, 8 runs (101 atoms): 781 to 1,438 s each on 16 vCPUs (AMD EPYC, Intel Xeon)."]}